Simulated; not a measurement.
{"material": "Pt(111) on TiO₂(110) (brookite structure)", "family": "metal films on oxides and halides", "design": {"metal": "Pt(111)", "substrate": "brookite-TiO2(110)"}, "interface": "Pt(111) on TiO₂(110) (brookite structure)", "metal_structure": "fcc", "model": "A clean film on a clean face, at 0 K. It is strained to a common cell with at least six of its atoms to a layer, and never to a smaller one or a multiple of that, even where the two lattices match, so it usually meets the face at many different sites. The work of adhesion is the work to part them, or twice the metal's surface energy if that is less. The contact angle follows from it by the Young–Dupré equation.", "method": "r²SCAN+rVV10 with PAW at 450 eV, in the DFT code. The learned potential PET-MAD searched for the face's reconstruction and the film's placing, and DFT relaxed the lowest that it found, with the ceramic's lower half held and the film's outer layers rigid. There is no dipole correction. Each material's crystal and surface energy, and an insulator's band edges, were calculated once beforehand, and aren't among this design's timed runs.", "check_against_measurements": {"summary": "The work of adhesion was compared with published wetting, mostly read at second hand (Harding 1970, Ogino 1973, Li 1992, Gladkikh 2015, and others). Nearly all is of liquid drops, whose works were divided by 0.78, the median ratio of the liquids' measured tensions to the calculated surface energies. On 46 pairs, changes were 0.73 J/m² off, against 0.84 for predicting none, but changes of substrate alone were no better than predicting none, and Fe, Co and Ni on silica came out about 1 J/m² too low. So the least change is supported only for a change of metal. A single contact angle, fitted to all pairs, does better, at 0.60. Pairs that reacted in the laboratory were left out, though some are allowed here, such as Ti on MgO. The angle was not scored, and the height and the barrier are unchecked. Three pairs that were found later, on Y₂O₃ and BaTiO₃, were missed by 0.4 to 0.6 J/m², and leave those figures nearly as they are. Only 16 of the listed crystals were compared, so the rest are unchecked, as are films of Sb, Bi and compounds.", "properties": {"work of adhesion": {"bar": "missed, with an error in a change of 0.73 J/m² where at most 0.45 was allowed, and 73% of signs right where 80% were needed", "least_change_taken_as_resolved": "0.8 J/m²"}}, "failed": {"a work of adhesion's change between two substrates": "an error in a change of 0.68 J/m², against a bar of 0.45 and 0.60 for predicting no change"}}, "warnings": ["A barrier below about 1 eV may be no barrier at all, since r²SCAN's Fermi level stops near its own conduction edge, which lies up to 0.8 eV below HSE06's.", "There is no Hubbard U, and no spin unless the metal is a magnet, so electrons that pass to the oxide's cations are poorly described."], "work_of_adhesion_J_per_m2": 0.82, "work_to_part_J_per_m2": 0.82, "work_to_part_before_sides_relax_J_per_m2": 1.13, "work_to_part_by_PET_MAD_J_per_m2": 0.39, "given_back_as_sides_relax_J_per_m2": {"film": 0.04, "ceramic": 0.27}, "contact_angle_degrees": 128, "metal_surface_energy_J_per_m2": 2.1, "ceramic_surface_energy_mean_of_both_faces_J_per_m2": 1.28, "first_layer_above_highest_ceramic_atom_angstrom": 2.09, "first_layer_to_nearest_ceramic_atom": {"Pt–Ti": {"least_angstrom": 2.66, "mean_angstrom": 3.27, "film_atoms": 18, "film_atoms_near_the_least": 4, "near_means_within_angstrom": 0.35}, "Pt–O": {"least_angstrom": 2.19, "mean_angstrom": 2.72, "film_atoms": 18, "film_atoms_near_the_least": 6, "near_means_within_angstrom": 0.35}}, "in_the_top_angstrom_of_a_cell_of_the_bare_face": "7 O and 2 Ti", "area_angstrom2": 114.3, "film_principal_strains": [0.008, -0.0556], "angle_as_laid_between_film_shortest_in_plane_bond_and_face_shortest_repeat_degrees": 0.0, "k_mesh": [5, 1, 1], "electron_barrier_with_HSE06_edges_eV": 0.97, "ceramic_HSE06_gap_on_its_mesh_eV": 3.87, "barrier_range_over_the_middle_atoms_eV": 1.43, "barrier_definition": "The bulk's HSE06 conduction edge, lined up on the electrostatic potential at the slab's middle atoms, less the slab's r²SCAN+rVV10 Fermi level. The range is the span of those atoms' line-ups. That span is between single sites of a thin, relaxed slab, and isn't the mean's error. In 173 test designs the innermost atoms alone moved the mean by at most about 0.25 eV.", "bulk_HSE06_and_r2SCAN_edges_seconds_on_16_CPUs": 169, "crystals": ["TiO₂ is indexed in Pbca, with a = 5.121 Å, b = 9.170 Å, c = 5.443 Å, as DFT relaxed it. It started from the Crystallography Open Database's entry 9009087, which PET-MAD relaxed first."], "structure_relaxed_by_PET_MAD": {"cell_angstrom": [[0.0, 5.443, 0.0], [-21.006, 0.0, 0.0], [0.0, 0.0, 28.08]], "elements": ["Ti", "Ti", "O", "O", "O", "O", "O", "O", "Ti", "Ti", "O", "O", "O", "O", "Ti", "Ti", "O", "O", "O", "O", "O", "O", "Ti", "Ti", "Ti", "Ti", "O", "O", "O", "O", "O", "O", "Ti", "Ti", "O", "O", "O", "O", "Ti", "Ti", "O", "O", "O", "O", "O", "O", "Ti", "Ti", "Ti", "Ti", "O", "O", "O", "O", "O", "O", "Ti", "Ti", "O", "O", "O", "O", "Ti", "Ti", "O", "O", "O", "O", "O", "O", "Ti", "Ti", "Ti", "Ti", "O", "O", "O", "O", "O", "O", "Ti", "Ti", "O", "O", "O", "O", "Ti", "Ti", "O", "O", "O", "O", "O", "O", "Ti", "Ti", "Pt", "Pt", "Pt", "Pt", "Pt", "Pt", "Pt", "Pt", "Pt", "Pt", "Pt", "Pt", "Pt", "Pt", "Pt", "Pt", "Pt", "Pt", "Pt", "Pt", "Pt", "Pt", "Pt", "Pt", "Pt", "Pt", "Pt", "Pt", "Pt", "Pt", "Pt", "Pt", "Pt", "Pt", "Pt", "Pt", "Pt", "Pt", "Pt", "Pt", "Pt", "Pt", "Pt", "Pt", "Pt", "Pt", "Pt", "Pt", "Pt", "Pt", "Pt", "Pt", "Pt", "Pt", "Pt", "Pt", "Pt", "Pt", "Pt", "Pt", "Pt", "Pt", "Pt", "Pt", "Pt", "Pt", "Pt", "Pt", "Pt", "Pt", "Pt", "Pt"], "positions_angstrom": [[-20.674, 2.935, 6.616], [-10.172, 2.935, 6.616], [-6.05, 1.974, 5.5], [-16.553, 1.974, 5.5], [-0.985, 3.722, 5.784], [-11.488, 3.722, 5.784], [-8.752, 4.314, 5.97], [-19.255, 4.314, 5.97], [-4.798, 0.796, 6.253], [-15.301, 0.796, 6.253], [-8.629, 1.864, 6.11], [-19.132, 1.864, 6.11], [-3.241, 5.202, 6.058], [-13.744, 5.202, 6.058], [-7.122, 3.183, 6.277], [-17.625, 3.183, 6.277], [-3.63, 2.246, 6.528], [-14.132, 2.246, 6.528], [-0.433, 0.994, 6.458], [-10.935, 0.994, 6.458], [-6.075, 4.71, 6.454], [-16.578, 4.71, 6.454], [-1.69, 5.083, 6.922], [-12.193, 5.083, 6.922], [-9.16, 0.308, 7.065], [-19.662, 0.308, 7.065], [-5.045, 0.899, 8.089], [-15.548, 0.899, 8.089], [-10.273, 4.433, 7.96], [-20.776, 4.433, 7.96], [-7.306, 3.223, 8.161], [-17.809, 3.223, 8.161], [-3.476, 2.324, 8.275], [-13.979, 2.324, 8.275], [-7.833, 0.509, 8.415], [-18.336, 0.509, 8.415], [-1.94, 3.429, 8.383], [-12.443, 3.429, 8.383], [-6.151, 4.905, 8.569], [-16.654, 4.905, 8.569], [-2.271, 0.665, 8.569], [-12.774, 0.665, 8.569], [-9.879, 2.006, 8.496], [-20.382, 2.006, 8.496], [-4.76, 3.627, 8.73], [-15.263, 3.627, 8.73], [-0.387, 3.238, 9.452], [-10.89, 3.238, 9.452], [-8.133, 2.206, 9.537], [-18.636, 2.206, 9.537], [-3.761, 1.824, 10.306], [-14.237, 1.87, 10.266], [-9.119, 3.45, 10.529], [-19.64, 3.425, 10.529], [-6.252, 4.793, 10.426], [-16.765, 4.75, 10.422], [-2.391, 0.497, 10.418], [-12.845, 0.584, 10.431], [-6.574, 2.029, 10.624], [-17.053, 2.028, 10.617], [-0.674, 4.916, 10.544], [-11.172, 4.94, 10.616], [-5.001, 3.152, 10.739], [-15.503, 3.145, 10.722], [-1.183, 2.164, 10.835], [-11.621, 2.222, 10.884], [-8.704, 1.022, 11.078], [-19.19, 0.997, 11.055], [-3.507, 4.539, 10.957], [-13.971, 4.621, 10.912], [-9.837, 5.143, 11.894], [-20.354, 5.08, 11.866], [-6.811, 0.386, 11.97], [-17.361, 0.362, 11.958], [-2.358, 0.592, 12.505], [-13.002, 0.882, 12.503], [-8.024, 4.487, 12.542], [-18.572, 4.43, 12.547], [-5.062, 3.368, 12.501], [-15.349, 3.289, 12.502], [-1.377, 2.134, 12.723], [-11.866, 2.262, 12.831], [-5.265, 0.472, 12.871], [-15.794, 0.423, 12.782], [-10.295, 3.607, 12.989], [-20.93, 3.569, 12.864], [-3.812, 4.719, 12.868], [-14.278, 4.776, 12.783], [-10.231, 1.111, 13.052], [-20.709, 1.081, 12.989], [-7.49, 1.79, 13.287], [-17.986, 1.718, 13.279], [-2.672, 3.204, 13.421], [-12.784, 3.763, 13.431], [-8.818, 2.563, 12.401], [-19.343, 2.502, 12.423], [-3.103, 5.373, 15.512], [-3.08, 2.674, 15.457], [-5.447, 1.036, 15.513], [-5.473, 3.764, 15.515], [-7.784, 2.251, 15.415], [-10.118, 0.771, 15.508], [-7.786, 4.972, 15.525], [-10.117, 3.504, 15.475], [-12.579, 1.673, 15.56], [-14.889, 0.25, 15.467], [-12.594, 4.398, 15.468], [-14.906, 2.956, 15.556], [-17.196, 1.553, 15.466], [-19.5, 0.095, 15.602], [-17.193, 4.277, 15.545], [-19.497, 2.833, 15.599], [-0.788, 1.372, 15.541], [-0.775, 4.118, 15.604], [-1.93, 4.753, 17.966], [-1.939, 2.027, 17.913], [-4.263, 0.519, 17.944], [-4.24, 3.233, 17.894], [-6.58, 1.743, 17.907], [-8.925, 0.226, 17.917], [-6.576, 4.462, 17.945], [-8.897, 2.945, 17.83], [-11.246, 1.419, 17.93], [-13.574, -0.106, 17.874], [-11.246, 4.137, 17.894], [-13.589, 2.614, 17.962], [-15.941, 1.121, 17.882], [-18.255, -0.395, 17.968], [-15.917, 3.84, 17.95], [-18.254, 2.326, 17.965], [-20.602, 0.823, 17.979], [-20.593, 3.542, 17.985], [-0.646, -1.105, 20.314], [-0.646, 1.617, 20.314], [-2.98, 0.105, 20.314], [-2.98, 2.826, 20.314], [-5.314, 1.314, 20.314], [-7.648, -0.198, 20.314], [-5.314, 4.036, 20.314], [-7.648, 2.524, 20.314], [-9.981, 1.012, 20.314], [-12.315, -0.5, 20.314], [-9.981, 3.734, 20.314], [-12.315, 2.222, 20.314], [-14.649, 0.709, 20.314], [-16.983, -0.803, 20.314], [-14.649, 3.431, 20.314], [-16.983, 1.919, 20.314], [-19.317, 0.407, 20.314], [-19.317, 3.129, 20.314], [-3.758, 4.137, 22.58], [-3.758, 1.415, 22.58], [-6.092, -0.097, 22.58], [-6.092, 2.625, 22.58], [-8.426, 1.113, 22.58], [-10.759, -0.4, 22.58], [-8.426, 3.834, 22.58], [-10.759, 2.322, 22.58], [-13.093, 0.81, 22.58], [-15.427, -0.702, 22.58], [-13.093, 3.532, 22.58], [-15.427, 2.02, 22.58], [-17.761, 0.508, 22.58], [-20.095, -1.004, 22.58], [-17.761, 3.23, 22.58], [-20.095, 1.717, 22.58], [-1.424, 0.205, 22.58], [-1.424, 2.927, 22.58]]}, "structure_relaxed_by_DFT": {"cell_angstrom": [[0.0, 5.443, 0.0], [-21.006, 0.0, 0.0], [0.0, 0.0, 28.08]], "elements": ["Ti", "Ti", "O", "O", "O", "O", "O", "O", "Ti", "Ti", "O", "O", "O", "O", "Ti", "Ti", "O", "O", "O", "O", "O", "O", "Ti", "Ti", "Ti", "Ti", "O", "O", "O", "O", "O", "O", "Ti", "Ti", "O", "O", "O", "O", "Ti", "Ti", "O", "O", "O", "O", "O", "O", "Ti", "Ti", "Ti", "Ti", "O", "O", "O", "O", "O", "O", "Ti", "Ti", "O", "O", "O", "O", "Ti", "Ti", "O", "O", "O", "O", "O", "O", "Ti", "Ti", "Ti", "Ti", "O", "O", "O", "O", "O", "O", "Ti", "Ti", "O", "O", "O", "O", "Ti", "Ti", "O", "O", "O", "O", "O", "O", "Ti", "Ti", "Pt", "Pt", "Pt", "Pt", "Pt", "Pt", "Pt", "Pt", "Pt", "Pt", "Pt", "Pt", "Pt", "Pt", "Pt", "Pt", "Pt", "Pt", "Pt", "Pt", "Pt", "Pt", "Pt", "Pt", "Pt", "Pt", "Pt", "Pt", "Pt", "Pt", "Pt", "Pt", "Pt", "Pt", "Pt", "Pt", "Pt", "Pt", "Pt", "Pt", "Pt", "Pt", "Pt", "Pt", "Pt", "Pt", "Pt", "Pt", "Pt", "Pt", "Pt", "Pt", "Pt", "Pt", "Pt", "Pt", "Pt", "Pt", "Pt", "Pt", "Pt", "Pt", "Pt", "Pt", "Pt", "Pt", "Pt", "Pt", "Pt", "Pt", "Pt", "Pt"], "positions_angstrom": [[-20.674, 2.935, 6.616], [-10.172, 2.935, 6.616], [-6.05, 1.974, 5.5], [-16.553, 1.974, 5.5], [-0.985, 3.722, 5.784], [-11.488, 3.722, 5.784], [-8.752, 4.314, 5.97], [-19.255, 4.314, 5.97], [-4.798, 0.796, 6.253], [-15.301, 0.796, 6.253], [-8.629, 1.864, 6.11], [-19.132, 1.864, 6.11], [-3.241, 5.202, 6.058], [-13.744, 5.202, 6.058], [-7.122, 3.183, 6.277], [-17.625, 3.183, 6.277], [-3.63, 2.246, 6.528], [-14.132, 2.246, 6.528], [-0.433, 0.994, 6.458], [-10.935, 0.994, 6.458], [-6.075, 4.71, 6.454], [-16.578, 4.71, 6.454], [-1.69, 5.083, 6.922], [-12.193, 5.083, 6.922], [-9.16, 0.308, 7.065], [-19.662, 0.308, 7.065], [-5.045, 0.899, 8.089], [-15.548, 0.899, 8.089], [-10.273, 4.433, 7.96], [-20.776, 4.433, 7.96], [-7.306, 3.223, 8.161], [-17.809, 3.223, 8.161], [-3.476, 2.324, 8.275], [-13.979, 2.324, 8.275], [-7.833, 0.509, 8.415], [-18.336, 0.509, 8.415], [-1.94, 3.429, 8.383], [-12.443, 3.429, 8.383], [-6.151, 4.905, 8.569], [-16.654, 4.905, 8.569], [-2.271, 0.665, 8.569], [-12.774, 0.665, 8.569], [-9.879, 2.006, 8.496], [-20.382, 2.006, 8.496], [-4.76, 3.627, 8.73], [-15.263, 3.627, 8.73], [-0.387, 3.238, 9.452], [-10.89, 3.238, 9.452], [-8.133, 2.206, 9.537], [-18.636, 2.206, 9.537], [-3.756, 1.842, 10.318], [-14.219, 1.89, 10.264], [-9.109, 3.473, 10.509], [-19.638, 3.44, 10.518], [-6.244, 4.832, 10.417], [-16.769, 4.763, 10.41], [-2.4, 0.507, 10.433], [-12.835, 0.583, 10.441], [-6.578, 2.075, 10.62], [-17.039, 2.055, 10.58], [-0.67, 4.933, 10.507], [-11.172, 4.947, 10.599], [-4.984, 3.19, 10.771], [-15.475, 3.159, 10.739], [-1.17, 2.18, 10.816], [-11.591, 2.223, 10.861], [-8.699, 1.037, 11.06], [-19.172, 1.023, 11.046], [-3.517, 4.556, 10.946], [-13.995, 4.637, 10.89], [-9.833, 5.16, 11.878], [-20.36, 5.114, 11.828], [-6.791, 0.413, 11.962], [-17.359, 0.387, 11.919], [-2.324, 0.591, 12.475], [-13.006, 0.9, 12.453], [-8.026, 4.505, 12.534], [-18.584, 4.456, 12.536], [-5.111, 3.444, 12.519], [-15.349, 3.311, 12.519], [-1.368, 2.17, 12.736], [-11.879, 2.271, 12.894], [-5.232, 0.56, 12.839], [-15.779, 0.478, 12.715], [-10.299, 3.608, 12.954], [-20.971, 3.611, 12.831], [-3.794, 4.778, 12.907], [-14.283, 4.824, 12.782], [-10.202, 1.106, 13.055], [-20.677, 1.109, 12.96], [-7.486, 1.802, 13.246], [-17.93, 1.752, 13.23], [-2.708, 3.202, 13.326], [-12.775, 3.8, 13.343], [-8.801, 2.592, 12.372], [-19.322, 2.559, 12.456], [-3.072, 5.353, 15.401], [-3.054, 2.653, 15.418], [-5.408, 1.032, 15.449], [-5.428, 3.761, 15.424], [-7.735, 2.215, 15.385], [-10.088, 0.728, 15.445], [-7.754, 4.937, 15.452], [-10.084, 3.456, 15.419], [-12.521, 1.697, 15.419], [-14.839, 0.264, 15.382], [-12.532, 4.419, 15.438], [-14.861, 2.968, 15.458], [-17.166, 1.545, 15.416], [-19.458, 0.089, 15.523], [-17.156, 4.265, 15.47], [-19.466, 2.82, 15.461], [-0.757, 1.359, 15.417], [-0.741, 4.104, 15.496], [-1.914, 4.742, 17.857], [-1.916, 2.014, 17.824], [-4.246, 0.505, 17.849], [-4.227, 3.227, 17.818], [-6.573, 1.731, 17.825], [-8.916, 0.206, 17.827], [-6.565, 4.45, 17.854], [-8.898, 2.927, 17.789], [-11.242, 1.404, 17.836], [-13.577, -0.119, 17.821], [-11.248, 4.12, 17.814], [-13.579, 2.597, 17.848], [-15.924, 1.107, 17.809], [-18.248, -0.42, 17.876], [-15.904, 3.83, 17.852], [-18.249, 2.303, 17.867], [-20.593, 0.8, 17.88], [-20.586, 3.514, 17.875], [-0.65, -1.125, 20.21], [-0.65, 1.597, 20.21], [-2.984, 0.085, 20.21], [-2.984, 2.807, 20.21], [-5.318, 1.295, 20.21], [-7.652, -0.217, 20.21], [-5.318, 4.016, 20.21], [-7.652, 2.504, 20.21], [-9.986, 0.992, 20.21], [-12.32, -0.52, 20.21], [-9.986, 3.714, 20.21], [-12.32, 2.202, 20.21], [-14.654, 0.69, 20.21], [-16.988, -0.822, 20.21], [-14.654, 3.412, 20.21], [-16.988, 1.9, 20.21], [-19.322, 0.388, 20.21], [-19.322, 3.109, 20.21], [-3.762, 4.117, 22.477], [-3.762, 1.396, 22.477], [-6.096, -0.116, 22.477], [-6.096, 2.605, 22.477], [-8.43, 1.093, 22.477], [-10.764, -0.419, 22.477], [-8.43, 3.815, 22.477], [-10.764, 2.303, 22.477], [-13.098, 0.791, 22.477], [-15.432, -0.721, 22.477], [-13.098, 3.512, 22.477], [-15.432, 2.0, 22.477], [-17.766, 0.488, 22.477], [-20.1, -1.024, 22.477], [-17.766, 3.21, 22.477], [-20.1, 1.698, 22.477], [-1.428, 0.186, 22.477], [-1.428, 2.908, 22.477]]}, "run_times": ["search of a film's placings with PET-MAD (168 atoms): 171 s on 16 vCPUs (AMD EPYC).", "r²SCAN+rVV10 relaxation of a slab, 5 runs (72 to 168 atoms): 57 to 630 s each on 16 vCPUs (AMD EPYC).", "r²SCAN+rVV10 levels of a slab (168 atoms): 268 s on 16 vCPUs (AMD EPYC)."]}